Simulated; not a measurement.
{"formula": "Mg2Rh5InSi2", "space_group": "P4/mbm", "property": "Bader charges", "method": {"name": "r²SCAN, with Bader's analysis of the density", "program": "our DFT code", "known_error": "In our tests on over 100 crystals, our DFT code's and VASP's mean charges of an element differed by 0.01 e in the median, and by about 0.3 e at most, in perchlorates, where our DFT code's match a calculation with all the electrons."}, "notes": ["Sites are numbered by element in the order of the structure's list, and are given only where an element's atoms differ by 0.05 e or more.", "A Bader charge is not an oxidation state: in a salt it's usually smaller, and in an alloy it also counts how the atoms share the space.", "Our own script averages the atoms' charges, and gives any maximum of the density on a bond between two like atoms of a non-metal or metalloid to those atoms.", "Electrons between the atoms, as in an electride, count as an atom's unless the density has a maximum there."], "structure": {"cell": {"a": 9.591, "c": 3.321}, "sites": [["Mg", "4g", 0.172, 0.672, 0], ["Rh", "2c", 0, 0.5, 0.5], ["Rh", "8j", 0.0735, 0.2122, 0.5], ["In", "2a", 0, 0, 0], ["Si", "4g", 0.3727, 0.8727, 0]], "relaxed_in": "r²SCAN", "starting_structure": "a calculated one from the Alexandria database"}, "values": {"mean_charges_e": {"Mg": 1.64, "Rh": -1.13, "In": 0.54, "Si": 0.92}, "charges_of_unlike_sites_e": {"Rh1": -1.21, "Rh2": -1.12}, "mean_basin_volumes_Å3": {"Mg": 5.8, "Rh": 20.9, "In": 16.0, "Si": 10.3}}, "ground_state": {"method": "r²SCAN", "program": "our DFT code", "energy_above_hull_meV_per_atom": 6, "magnetic_order": "none"}, "run_times": {"this_property": ["Our DFT code, r²SCAN single point with Bader charges (20 atoms, 288 k-points): 31 s on 16 vCPUs (AMD EPYC)."]}}